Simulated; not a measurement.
{"title": "On β-ZrF₄(-111), one Zr atom takes 3 acac in exchange for the surface's halide", "sort": "ligand exchange", "process": "A model of a step in thermal atomic layer etching. Materials and reagents are varied systematically, so this pair needn't be a known or workable etch.", "surface": "β-ZrF₄(-111). The reacting atom is one of the top Zr atoms, chosen for its low coordination. It starts with 6 F as neighbours, of which 1 F is terminal.", "notation": "Each energy is that of its equation's right side less the left, so it's negative where energy is released. What isn't in square brackets is a gas. acac is acetylacetonate.", "series": [{"series": "On fluorides and fluorinated surfaces, a metal atom takes 3 acac in exchange for the surface's halide", "what_changes": "the surface", "here": "β-ZrF₄(-111)"}, {"series": "On surfaces of ZrF₄, a metal atom takes 3 acac in exchange for the surface's halide", "what_changes": "the face or the site", "here": "β-ZrF₄(-111)"}, {"series": "On β-ZrF₄(-111), one Zr atom takes 3 of an anionic ligand in exchange for the surface's halide", "what_changes": "the ligand", "here": "acac"}, {"series": "On β-ZrF₄(-111), one Zr atom takes one acac after another", "what_changes": "their number", "here": 3}], "method": {"slab": "The slab was cut from the crystal, at r²SCAN+rVV10's lattice, as a stoichiometric and nonpolar one whose ending the learned potential PET-MAD chose. Both its sides were relaxed in r²SCAN+rVV10 before its lowest atoms were held. For this record DFT relaxed all but the 40 held atoms of the slab's 135 (Zr₂₇F₁₀₈), in a periodic cell of 12.59 by 15.35 Å at 112° (1.80 nm²) that is 30 Å high.", "dft": "Plane-wave PAW DFT in our DFT code, with a cutoff of 570 eV (around which the plane waves fade out), the Γ point alone, Gaussian smearing of 0.02 eV and a dipole correction. Each gas is one molecule in a box, at the same cutoff. Structures were converged on r²SCAN+rVV10's own forces, to 0.03 eV/Å unless a doubt says otherwise, by our optimiser, in which a learned potential only chooses the next point. Each energy is then a single point with a search for lower electronic states, magnetic ones included. The values in HSE06-D3(BJ), rev-vdW-DF2, RPBE and ωB97M-V are such single points on r²SCAN+rVV10's structures, and not those methods' own minima or saddles. RPBE has no dispersion term, so can put a state that dispersion binds, as it does a large adsorbed molecule, far too high.", "search": "Each changed surface was searched with the potential PET-MAD-S 1.6, learned from r²SCAN without spin, with D3(BJ) added, in 432 to 480 relaxations from random starts, short hot dynamics, ligands placed anew and hops of anions. Only forms in which every ligand is whole and bonded to the reacting atom, and no other metal atom has moved by over 1.6 Å, were counted. Those counts include a deeper search, from new starts and with more moves of anions, for the surface with 2 acac on its Zr atom and 2 F fewer, the surface with 3 acac on its Zr atom and 3 F fewer and the surface without its Zr atom and 4 F. The vacancy was also searched without the limit on moves, which gained 0.1 eV at most. Molecules' shapes and spins were searched with the learned potential OrbMol-v2. DFT relaxed the lowest one or few of each, and its own lowest is given. A lower form may exist.", "crystal": "The bulk crystal is ZrF₄ in the space group C2/c, relaxed in r²SCAN+rVV10, with a 3×3×4 mesh of k-points."}, "known_errors": ["This sort missed our check against the temperatures at which chlorosilanes and TiCl₄ begin to etch fluoride powders, which tests only an order. Over 17 cases, the energy of an atom's whole removal from one flat face in r²SCAN+rVV10 put 28 of 38 like pairs (74%) in the measured order, where the mark was 75% and chance gives 50%. Those cases rest on seven slabs, and no other ligand or sort of surface was tested.", "A search with twice the effort and another seed led DFT to a form of one of the changed surfaces over 0.1 eV lower in 11 of 46 repeated cases (by up to 1.33 eV). Those repeats were made without any deeper search. On halides, slabs with 1.5 to 2.1 times the atoms changed 12 cases' energies by 0.076 eV on average (2.1% of their mean size), and by at most 0.22. VASP, on the same structures and where it found the same total moments, changed 26 cases' energies by 0.035 eV on average (1.3% of their mean size), and by at most 0.18. A finer k-mesh changed 24 cases' energies by 0.007 eV on average (0.2% of their mean size), and by at most 0.08.", "With two or more ligands on the atom, one search alone can miss a far lower form. ", "Molecules and crystals passed our check of the changes between like cases, against measured or tabulated enthalpies, which include the vibrations that these energies lack. r²SCAN+rVV10's mean errors, with their shares of the enthalpies' mean size, were 0.17 eV (5%) for 19 sublimations of halides, 0.10 eV (9%) for 13 gaseous dimers and adducts, 0.31 eV (33%) for 9 gas reactions that each exchange two to four F for Cl (half of it from InF₃ alone) and 0.33 eV (35%) for 4 reactions that form gaseous acetylacetonates. In the first two groups its values mostly lie above the enthalpies. On r²SCAN+rVV10's structures the four shares were 4, 8, 50 and 52% in HSE06-D3(BJ); 11, 10, 39 and 46% in rev-vdW-DF2; 43, 42, 41 and 53% in RPBE; 4, 5, 35 and 24% in ωB97M-V.", "Energies are electronic ones, extrapolated to no smearing, with no zero-point, thermal or entropy terms and no spin–orbit coupling. They hold for this slab and coverage, and the slab's size wasn't varied for this case.", "These are differences between minima. No barrier was calculated, nor any decomposition of the ligands, and each gas is the one written molecule, though some would condense or form larger ones."], "values": [{"quantity": "energy to take up the last ligand from its acid", "definition": "[the surface with 2 acac on its Zr atom and 2 F fewer] + Hacac → [the surface with 3 acac on its Zr atom and 3 F fewer] + HF", "eV": {"r²SCAN+rVV10": 0.08, "HSE06-D3(BJ)": 0.06, "rev-vdW-DF2": 0.16, "RPBE": 1.04, "ωB97M-V": -0.09}, "agreement": "The 4 methods with dispersion disagree on the sign, and span 0.25 eV. RPBE, without dispersion, has the same sign as r²SCAN+rVV10."}, {"quantity": "energy for the atom to leave with its ligands", "definition": "[the surface with 3 acac on its Zr atom and 3 F fewer] → [the surface without its Zr atom and 4 F] + ZrF(acac)₃", "eV": {"r²SCAN+rVV10": 2.85, "HSE06-D3(BJ)": 2.69, "rev-vdW-DF2": 2.2, "RPBE": -0.52, "ωB97M-V": 2.91}, "agreement": "The 4 methods with dispersion agree on the sign, and span 0.71 eV, or 25% of r²SCAN+rVV10's value. RPBE, without dispersion, has the opposite sign to r²SCAN+rVV10."}, {"quantity": "energy for the atom to leave as its plain halide", "definition": "[the starting surface] → [the surface without its Zr atom and 4 F] + ZrF₄", "eV": {"r²SCAN+rVV10": 2.75, "HSE06-D3(BJ)": 2.41, "rev-vdW-DF2": 2.02, "RPBE": 0.52, "ωB97M-V": 2.74}, "agreement": "The 4 methods with dispersion agree on the sign, and span 0.73 eV, or 27% of r²SCAN+rVV10's value. RPBE, without dispersion, has the same sign as r²SCAN+rVV10."}, {"quantity": "energy of the whole removal from this site", "definition": "[the starting surface] + 3 Hacac → [the surface without its Zr atom and 4 F] + ZrF(acac)₃ + 3 HF", "eV": {"r²SCAN+rVV10": 2.54, "HSE06-D3(BJ)": 2.28, "rev-vdW-DF2": 2.12, "RPBE": 1.59, "ωB97M-V": 2.33}, "agreement": "The 4 methods with dispersion agree on the sign, and span 0.42 eV, or 17% of r²SCAN+rVV10's value. RPBE, without dispersion, has the same sign as r²SCAN+rVV10."}, {"quantity": "energy of the whole removal from the bulk crystal", "definition": "[one Zr atom's share of the bulk crystal] + 3 Hacac → ZrF(acac)₃ + 3 HF", "eV": {"r²SCAN+rVV10": 2.39, "HSE06-D3(BJ)": 2.15, "rev-vdW-DF2": 1.99, "RPBE": 1.44, "ωB97M-V": 2.2}, "agreement": "The 4 methods with dispersion agree on the sign, and span 0.40 eV, or 17% of r²SCAN+rVV10's value. RPBE, without dispersion, has the same sign as r²SCAN+rVV10."}, {"quantity": "energy to take up the last ligand from another reagent", "definition": "[the surface with 2 acac on its Zr atom and 2 F fewer] + Sn(acac)₂ → [the surface with 3 acac on its Zr atom and 3 F fewer] + SnF(acac)", "eV": {"r²SCAN+rVV10": -0.15, "HSE06-D3(BJ)": -0.17, "rev-vdW-DF2": -0.1, "RPBE": 0.48, "ωB97M-V": -0.23}, "agreement": "The 4 methods with dispersion agree on the sign, and span 0.13 eV, or 87% of r²SCAN+rVV10's value. RPBE, without dispersion, has the opposite sign to r²SCAN+rVV10."}, {"quantity": "energy of the whole removal from this site by that reagent", "definition": "[the starting surface] + 3 Sn(acac)₂ → [the surface without its Zr atom and 4 F] + ZrF(acac)₃ + 3 SnF(acac)", "eV": {"r²SCAN+rVV10": 1.86, "HSE06-D3(BJ)": 1.59, "rev-vdW-DF2": 1.33, "RPBE": -0.11, "ωB97M-V": 1.89}, "agreement": "The 4 methods with dispersion agree on the sign, and span 0.56 eV, or 30% of r²SCAN+rVV10's value. RPBE, without dispersion, has the opposite sign to r²SCAN+rVV10."}], "notes": ["With 2 acac, the Zr atom has moved 3.2 Å from its site, and is already partly removed.", "With 3 acac, the Zr atom has moved 3.1 Å from its site, and is already partly removed."], "states": {"about": "All of these are r²SCAN+rVV10's, unless a key names another method. An atom's number is its place in the cell, and a bonded neighbour is any atom within about 1.3 times the sum of the covalent radii. A slab's gap and edges are those of the whole thin slab at its k-points, surface states and underside included, so they aren't the material's own. Where a molecule has no bound empty level, its LUMO is a state of its box. The dipole is the whole cell's, and is positive where its positive end is on top. Numbers differ from state to state. Positions are those of the reacting atom, its ligands and their bonded neighbours, or of the atoms around a vacancy, with the vacuum along +z.", "each": [{"state": "the starting surface", "formula": "Zr₂₇F₁₀₈", "bonded_neighbours_Å": {"Zr17": "F112 1.88, F49 1.99, F70 2.06, F61 2.09, F73 2.10, F77 2.11"}, "bonds_that_tie_it_to_the_surface_Å": {"Zr17": [1.99, 2.06, 2.09, 2.1, 2.11]}, "bader_charges_e": {"Zr17": 2.89}, "gap_eV": {"r²SCAN+rVV10": 5.53, "HSE06-D3(BJ)": 7.02}, "band_edges_from_the_vacuum_eV": {"r²SCAN+rVV10": {"highest_filled": -10.1, "lowest_empty": -4.57}, "HSE06-D3(BJ)": {"highest_filled": -11.23, "lowest_empty": -4.21}}, "dipole_e_Å": 0.5, "positions_Å": "Zr17 1.14 2.70 14.74; F49 -0.49 1.56 14.67; F61 -0.09 4.36 14.44; F70 2.49 1.14 14.52; F73 2.74 4.02 14.41; F77 0.91 2.79 12.64; F112 1.22 2.90 16.60"}, {"state": "the surface with 2 acac on its Zr atom and 2 F fewer", "formula": "Zr₂₇C₁₀H₁₄O₄F₁₀₆", "other_starts_relaxed_by_dft_lie_higher_by_eV": [0.15, 0.29, 0.35, 0.49], "bonded_neighbours_Å": {"Zr17": "O154 2.06, O140 2.08, O148 2.09, O134 2.10, F49 2.11, F63 2.20, F70 2.21"}, "bonds_that_tie_it_to_the_surface_Å": {"Zr17": [2.11, 2.2, 2.21]}, "ligands'_bonds_to_metal_atoms_Å": ["acac: O134–Zr17 2.10, O140–Zr17 2.08", "acac: O148–Zr17 2.09, O154–Zr17 2.06"], "rise_from_its_starting_place_Å": 1.28, "bader_charges_e": {"Zr17": 2.78, "O134": -1.23, "O140": -1.23, "O148": -1.22, "O154": -1.24, "sum over the ligands": -1.08}, "gap_eV": {"r²SCAN+rVV10": 3.43, "HSE06-D3(BJ)": 4.25}, "dipole_e_Å": 2.03}, {"state": "the surface with 3 acac on its Zr atom and 3 F fewer", "formula": "Zr₂₇C₁₅H₂₁O₆F₁₀₅", "other_starts_relaxed_by_dft_lie_higher_by_eV": [0.0, 0.02, 0.09], "bonded_neighbours_Å": {"Zr17": "O167 2.09, O153 2.09, O147 2.14, O161 2.16, O133 2.27, F110 2.21, F63 2.22, F70 2.24"}, "bonds_that_tie_it_to_the_surface_Å": {"Zr17": [2.21, 2.22, 2.24]}, "ligands'_bonds_to_metal_atoms_Å": ["acac: O133–Zr10 2.39, O133–Zr17 2.27, O139–Zr10 2.11", "acac: O147–Zr17 2.14, O153–Zr17 2.09", "acac: O161–Zr17 2.16, O167–Zr17 2.09"], "rise_from_its_starting_place_Å": 1.27, "bader_charges_e": {"Zr17": 2.79, "O133": -1.26, "O139": -1.22, "O147": -1.25, "O153": -1.22, "O161": -1.23, "O167": -1.24, "sum over the ligands": -1.76}, "gap_eV": {"r²SCAN+rVV10": 3.0, "HSE06-D3(BJ)": 3.81}, "band_edges_from_the_vacuum_eV": {"r²SCAN+rVV10": {"highest_filled": -5.77, "lowest_empty": -2.77}, "HSE06-D3(BJ)": {"highest_filled": -6.24, "lowest_empty": -2.43}}, "dipole_e_Å": 2.78, "positions_Å": "Zr10 4.09 5.51 14.02; Zr17 3.93 2.38 16.00; F63 5.09 1.63 14.27; F70 2.81 1.04 14.60; F110 3.17 3.72 14.43; O133 4.88 4.43 16.00; C134 5.31 5.13 17.02; C135 6.55 4.67 17.71; C136 4.64 6.25 17.46; C137 3.48 6.73 16.83; C138 2.65 7.80 17.45; O139 3.08 6.31 15.70; H140 6.95 5.46 18.34; H141 7.29 4.38 16.96; H142 6.33 3.78 18.30; H143 5.01 6.77 18.33; H144 2.76 8.70 16.84; H145 2.94 8.02 18.48; H146 1.60 7.51 17.41; O147 3.97 2.94 18.07; C148 3.09 3.04 19.00; C149 3.64 3.35 20.36; C150 1.73 2.89 18.80; C151 1.18 2.73 17.52; C152 -0.28 2.63 17.30; O153 1.91 2.67 16.47; H154 4.39 2.59 20.62; H155 4.16 4.31 20.32; H156 2.87 3.38 21.12; H157 1.06 2.97 19.64; H158 -0.85 2.80 18.21; H159 -0.58 3.34 16.52; H160 -0.51 1.64 16.90; O161 5.93 1.91 16.64; C162 6.45 1.01 17.37; C163 7.92 1.09 17.61; C164 5.73 -0.06 17.91; C165 4.40 -0.31 17.59; C166 3.70 -1.54 18.04; O167 3.71 0.48 16.85; H168 8.41 0.21 17.18; H169 8.12 1.07 18.69; H170 8.35 1.98 17.17; H171 6.27 -0.80 18.49; H172 4.29 -2.11 18.76; H173 3.50 -2.17 17.17; H174 2.73 -1.27 18.47"}, {"state": "Hacac", "formula": "C₅H₈O₂", "bonded_neighbours_Å": {"H1": "O8 1.03"}, "bader_charges_e": {"H1": 0.65, "O8": -1.2}}, {"state": "HF", "formula": "HF", "bonded_neighbours_Å": {"H1": "F2 0.92"}, "bader_charges_e": {"H1": 0.72, "F2": -0.72}}, {"state": "the surface without its Zr atom and 4 F", "formula": "Zr₂₆F₁₀₄", "other_starts_relaxed_by_dft_lie_higher_by_eV": [0.15, 0.15, 0.18, 0.33], "bonded_neighbours_Å": {"F58": "Zr11 1.89", "F73": "Zr9 2.07, Zr12 2.27", "F67": "Zr14 1.88", "F107": "Zr10 1.88", "Zr11": "F58 1.89, F71 2.02, F105 2.02, F70 2.05, F44 2.08, F59 2.09", "Zr10": "F107 1.88, F55 2.07, F75 2.08, F56 2.09, F57 2.11, F52 2.13, F110 2.28", "Zr5": "F113 1.87, F95 1.99, F102 2.05, F40 2.07, F38 2.07, F94 2.14", "Zr12": "8 F at 2.07 to 2.27"}, "gap_eV": {"r²SCAN+rVV10": 5.57, "HSE06-D3(BJ)": 7.06}, "dipole_e_Å": 0.59, "positions_Å": "Zr5 -2.68 0.66 13.76; Zr10 4.08 5.87 13.94; Zr11 -1.80 5.21 13.11; Zr12 3.36 3.15 10.77; F58 -1.34 3.99 14.48; F67 3.82 1.12 14.95; F73 1.38 3.25 11.87; F107 3.25 5.22 15.50"}, {"state": "ZrF(acac)₃", "formula": "ZrC₁₅H₂₁O₆F", "bonded_neighbours_Å": {"Zr1": "F2 1.93, O17 2.15, O9 2.15, O31 2.15, O23 2.19, O3 2.19, O37 2.19"}, "bader_charges_e": {"Zr1": 2.76, "F2": -0.7, "O3": -1.25, "O9": -1.24, "O17": -1.24, "O23": -1.25, "O31": -1.24, "O37": -1.25}, "homo_lumo_gap_eV": {"r²SCAN+rVV10": 3.59, "HSE06-D3(BJ)": 4.41}, "positions_Å": "Zr1 10.98 9.92 10.88; F2 12.29 9.63 12.26; O3 9.30 11.33 10.70; C4 8.11 11.32 11.14; C5 7.19 12.33 10.52; C6 7.65 10.47 12.14; C7 8.48 9.56 12.80; C8 7.94 8.70 13.91; O9 9.71 9.39 12.53; H10 7.63 13.33 10.63; H11 6.20 12.32 10.96; H12 7.11 12.13 9.45; H13 6.61 10.54 12.45; H14 8.05 7.65 13.63; H15 6.89 8.91 14.12; H16 8.54 8.86 14.80; O17 11.90 11.86 10.96; C18 11.96 12.85 10.17; C19 12.42 14.14 10.79; C20 11.66 12.79 8.81; C21 11.29 11.60 8.18; C22 11.04 11.58 6.70; O23 11.15 10.49 8.77; H24 12.50 14.95 10.06; H25 13.38 13.99 11.27; H26 11.71 14.42 11.57; H27 11.76 13.69 8.21; H28 11.67 10.82 6.24; H29 11.23 12.55 6.23; H30 10.01 11.29 6.51; O31 12.13 8.34 10.01; C32 11.92 7.49 9.08; C33 13.14 6.79 8.56; C34 10.65 7.18 8.58; C35 9.48 7.75 9.07; C36 8.15 7.32 8.54; O37 9.45 8.63 9.99; H38 12.90 6.05 7.80; H39 13.66 6.32 9.39; H40 13.81 7.54 8.14; H41 10.58 6.43 7.80; H42 7.65 8.19 8.10; H43 7.52 6.99 9.37; H44 8.23 6.53 7.80"}, {"state": "ZrF₄", "formula": "ZrF₄", "bonded_neighbours_Å": {"Zr1": "F5 1.90, F3 1.90, F2 1.90, F4 1.90"}, "bader_charges_e": {"Zr1": 2.75, "F5": -0.69}}, {"state": "Sn(acac)₂", "formula": "SnC₁₀H₁₄O₄", "bonded_neighbours_Å": {"Sn1": "O8 2.15, O22 2.15, O2 2.26, O16 2.26"}, "bader_charges_e": {"Sn1": 1.45, "O22": -1.25}}, {"state": "SnF(acac)", "formula": "SnC₅H₇O₂F", "bonded_neighbours_Å": {"Sn1": "F2 1.96, O9 2.13, O3 2.13"}, "bader_charges_e": {"Sn1": 1.44, "F2": -0.76, "O9": -1.25}}]}, "run_times": ["r²SCAN+rVV10 relaxation in our DFT code, with the learned potential PET-MAD choosing the steps, 20 runs (130 to 174 atoms): 48 to 373 s each on 16 vCPUs (AMD EPYC, Intel Xeon).", "r²SCAN+rVV10 single point in our DFT code, with a search for lower electronic states, 20 runs (130 to 174 atoms): 89 to 838 s each on 16 vCPUs (AMD EPYC, Intel Xeon).", "search for low forms with the learned potential PET-MAD and D3(BJ), 9 runs (130 to 174 atoms): 1,600 to 6,753 s each on 16 vCPUs (AMD EPYC, Intel Xeon).", "search for low forms with the learned potential PET-MAD and D3(BJ) (135 atoms): 2,997 s on 32 vCPUs (AMD EPYC).", "rev-vdW-DF2 single point in our DFT code, with a search for lower electronic states, 5 runs (130 to 174 atoms): 48 to 548 s each on 16 vCPUs (AMD EPYC, Intel Xeon).", "RPBE single point in our DFT code, with a search for lower electronic states, 5 runs (130 to 174 atoms): 39 to 257 s each on 16 vCPUs (AMD EPYC, Intel Xeon).", "HSE06-D3(BJ) single point in our DFT code, with a search for lower electronic states, 3 runs (130 to 135 atoms): 20 to 23 s each on one H200.", "ωB97M-V single point in our DFT code, with a search for lower electronic states, 2 runs (135 to 174 atoms): 58 to 74 s each on one H100.", "HSE06-D3(BJ) single point in our DFT code, with a search for lower electronic states, 2 runs (161 to 174 atoms): 1,104 to 3,035 s each on 16 vCPUs (Intel Xeon).", "a run of our DFT code that needed more memory, 2 runs (161 to 174 atoms): 846 to 1,214 s each on 16 vCPUs (AMD EPYC).", "ωB97M-V single point in our DFT code, with a search for lower electronic states (161 atoms): 1,533 s on 32 vCPUs (AMD EPYC).", "search for a molecule's low forms with the learned potential OrbMol-v2, 6 runs (2 to 44 atoms): 13 to 932 s each on 8 vCPUs (AMD EPYC, Intel Xeon).", "r²SCAN+rVV10 relaxation of a molecule in our DFT code, with the learned potential OrbMol-v2 choosing the steps, 6 runs (2 to 44 atoms): 12 to 823 s each on 16 vCPUs (AMD EPYC).", "r²SCAN+rVV10 single point of a molecule in our DFT code, with a search for lower electronic states, 4 runs (2 to 16 atoms): 32 to 53 s each on 8 vCPUs (AMD EPYC).", "rev-vdW-DF2 single point of a molecule in our DFT code, with a search for lower electronic states, 4 runs (2 to 16 atoms): 18 to 34 s each on 8 vCPUs (AMD EPYC).", "RPBE single point of a molecule in our DFT code, with a search for lower electronic states, 4 runs (2 to 16 atoms): 9 to 20 s each on 8 vCPUs (AMD EPYC).", "HSE06-D3(BJ) single point of a molecule in our DFT code, with a search for lower electronic states, 5 runs (5 to 44 atoms): 12 to 19 s each on one H200.", "ωB97M-V single point of a molecule in our DFT code, with a search for lower electronic states, 5 runs (5 to 44 atoms): 14 to 43 s each on one H200.", "HSE06-D3(BJ) single point of a molecule in our DFT code, with a search for lower electronic states (2 atoms): 19 s on 8 vCPUs (AMD EPYC).", "ωB97M-V single point of a molecule in our DFT code, with a search for lower electronic states (2 atoms): 66 s on 8 vCPUs (AMD EPYC).", "ωB97M-V single point in our DFT code, with a search for lower electronic states, 2 runs (130 atoms): 57 to 63 s each on one H200.", "r²SCAN+rVV10 single point of a molecule in our DFT code, with a search for lower electronic states, 2 runs (29 to 44 atoms): 47 to 84 s each on 16 vCPUs (AMD EPYC).", "rev-vdW-DF2 single point of a molecule in our DFT code, with a search for lower electronic states, 2 runs (29 to 44 atoms): 32 to 46 s each on 16 vCPUs (AMD EPYC).", "RPBE single point of a molecule in our DFT code, with a search for lower electronic states, 2 runs (29 to 44 atoms): 17 to 30 s each on 16 vCPUs (AMD EPYC).", "r²SCAN+rVV10 single point of the bulk crystal in our DFT code, with a search for lower electronic states (30 atoms): 18 s on 16 vCPUs (AMD EPYC).", "rev-vdW-DF2 single point of the bulk crystal in our DFT code, with a search for lower electronic states (30 atoms): 11 s on 16 vCPUs (AMD EPYC).", "RPBE single point of the bulk crystal in our DFT code, with a search for lower electronic states (30 atoms): 10 s on 16 vCPUs (AMD EPYC).", "HSE06-D3(BJ) single point of the bulk crystal in our DFT code, with a search for lower electronic states (30 atoms): 23 s on one H200.", "ωB97M-V single point of the bulk crystal in our DFT code, with a search for lower electronic states (30 atoms): 36 s on one H200."]}